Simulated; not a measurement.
{"formula": "FeRh4Si2", "space_group": "R-3m", "property": "phonon-limited electrical resistivity", "method": {"name": "Harmonic phonons and their coupling to each spin's electrons by linear response in PBEsol, without spin–orbit coupling, and then the Boltzmann equation with the spins held in the ground state's order, whose result our own script scales to the converged plasma energies", "program": "dft", "known_error": "It leaves out magnons and disorder of the spins, and in our tests it gave 0.24 to 0.79 times the measured resistivities of seven magnets that are ordered at 300 K, and Fe's current a polarisation of 21%, against 77% measured in a film (arXiv:2412.20531)."}, "notes": ["The mesh of phonons stands for a supercell 11 Å wide.", "The resistivity that is given without an axis is the inverse of the conductivity's mean over directions, any mean free path is a mean too, and each plasma energy a root mean square.", "Magnons and disorder of the spins are left out. They add to the resistivity and mix the two spins' currents, the more so the nearer the ordering temperature is, which isn't calculated here.", "A magnet's phonons are interpolated plainly, with no correction from the mesh for the Fermi surface, which can put λ a fifth or more off.", "These numbers are for spins that are held in order, which can itself make directions differ. If the real crystal orders only below 300 K, or not at all, then at 300 K its current isn't polarised, and any disordered moments may scatter more than the phonons do.", "It's in PBEsol since we don't run r²SCAN's linear response on magnets.", "The remaining notes are on the crystal's structure and ground state.", "r²SCAN can give a metal moments that are too large, or that the real one lacks, and can choose the wrong order."], "caution": "Some of these results are doubtful; see the notes after them.", "structure": {"cell": {"a": 4.066, "c": 19.99}, "sites": [["Fe", "3a", 0, 0, 0], ["Rh", "6c", 0, 0, 0.1255], ["Rh", "6c", 0, 0, 0.3753], ["Si", "6c", 0, 0, 0.2455]], "relaxed_in": "r²SCAN", "starting_structure": "a calculated one from the Alexandria database"}, "values": {"resistivity_300K_microohm_cm": 10, "resistivity_by_axis_300K_microohm_cm": {"a": 9.4, "c": 12}, "current_weighted_mean_free_path_300K_nm": 26, "currents_spin_polarisation_towards_the_majority_percent": 76, "largest_size_of_that_polarisation_along_any_direction_percent": 84, "carriers_by_spin": {"majority": {"plasma_energy_eV": 3.8, "states_at_fermi_level_per_eV_per_atom": 0.18, "electron_phonon_coupling_lambda": 0.14, "transport_electron_phonon_coupling": 0.15}, "minority": {"plasma_energy_eV": 0.8, "states_at_fermi_level_per_eV_per_atom": 0.027, "electron_phonon_coupling_lambda": 0.053, "transport_electron_phonon_coupling": 0.047}}}, "ground_state": {"method": "r²SCAN", "program": "dft", "energy_above_hull_meV_per_atom": 0, "magnetic_order": "ferromagnetic", "kind_of_order_is_decided_in_this_method": false}, "notes_on_the_results": {"notes": ["The values aren't for the structure given, but for the one to which it relaxes again in PBEsol, where its volume is 1.3% smaller. The moments within its atoms' spheres are 9% below the ground state's, and its net moment is 4.07 μB per formula unit, against the ground state's 4.25.", "The current is shared between the spins by Ziman's formula, as if only phonons scattered, and no collision flipped a spin. Its polarisation is then +76% in the mean over directions, and runs from +73% to +84% with the direction.", "Any mean free path isn't scaled to the converged plasma energies, and its convergence wasn't checked. With an eighth of the points on the mesh for the Fermi surface, the resistivity differs by up to 2%. For any spin that carries much of the current, the full mesh's density of states is within 3% of the converged one. The phonons' own mesh wasn't refined. At q = (0, 0, 1.5) and q = (0.5, 0, 0.5) in the reciprocal axes of the cell that is given, where a distortion would double the primitive cell, the phonons are merely interpolated, so an instability there could be missed.", "The remaining notes are on the crystal's structure and ground state.", "The magnetic order is undecided, since the lowest states are too close to rank with confidence."]}, "run_times": {"this_property": ["PBEsol single point, 2 runs (7 atoms, spin-polarised): 4 s (108 k-points) and 18 s (864 k-points) on 4 vCPUs (Intel Xeon).", "PBEsol relaxation (7 atoms, 500 k-points, spin-polarised, 6 steps): 11 s on 16 vCPUs (Intel Xeon).", "PBEsol DFPT electron–phonon coupling with its ground state and Boltzmann resistivity (7 atoms, 432 k-points, 16-point q-mesh, 8,192-point fine k- and q-mesh, spin-polarised): 17 min on 60 vCPUs (Intel Xeon).", "Together these used 17 vCPU-hours."]}}